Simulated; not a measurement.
{"material": "amorphous Ti₀.₆Nb₀.₄O₂.₂ on 4H-SiC", "family": "amorphous insulators on GaN and silicon carbide", "design": {"channel": "4H-SiC", "host": "Ti", "guest": "Nb", "share": 0.4, "nitrogen": 0}, "what": "one periodic stack of amorphous Ti₀.₆Nb₀.₄O₂.₂ and 4H-SiC(0001), with two interfaces", "formula": "Nb12Ti18C120H24O78Si120", "method": "Quenched from the melt with the learned potential PET-MAD, and partly relaxed in r²SCAN with the channel's inner planes held. The barriers use this stack's line-up, HSE06 edges for the channel, and dielectric-dependent PBE0 edges for the vibrating glass. The channel is two mirrored halves, whose backs are capped with hydrogen and face each other across a gap.", "check_against_measurements": {"summary": "Barriers for holes were compared with 18 photoemission values from three groups, mostly of simple oxides on GaN. A change of insulator within one group's values was 0.63 eV off, against 1.03 eV for predicting no change, but among the metal oxides alone it was hardly better than predicting no change. Barriers for electrons failed the same check (1.6 eV off, no better than no change), and oxynitrides, the interface's own dipole and the other properties are unchecked.", "properties": {"barrier for holes": {"bar": "missed, with an error in a change of 0.63 eV, where 0.5 was allowed and predicting no change gives 1.03", "least_change_taken_as_resolved": "0.65 eV"}}, "failed": {"barrier for electrons": "an error in a change of 1.63 eV, against a bar of 0.50 and 1.60 for predicting no change"}}, "known_limit": "Against 12 measured cases on GaN and SiC, ten of this method's conduction edges were within about 0.8 eV, as often high as low. MgO's was about 3 eV too low, and that of an oxide of Al and Ti 1.5 eV too high. So a change in the barrier for electrons between insulators was no better than predicting none.", "caveats": ["By our own rule, a cell is partly crystallised if its cations' strongest Bragg peak is over half a perfect crystal's. Glassy ones have 0.15 to 0.4 of it, and some lie between.", "The hybrid's gaps of these glasses can miss those of real films by about 2 eV either way. Silica's is 9.9 eV against a measured 8.9 (Afanas'ev and Stesmans, 2000), and MgO's barriers on GaN are 2.3 eV for holes and 0.1 for electrons, against a measured 1.2 and 2.8 (Supardan and colleagues, 2019)."], "quench_ps": 13.8, "partly_crystallised": false, "strongest_bragg_peak_of_the_cations": 0.318, "barriers_ev": {"electrons": -0.363, "holes": 2.226}, "r2scan_gap_at_one_k_point_ev": 1.968, "largest_force_left_ev_angstrom": 0.063, "structure_from_learned_potential": {"lattice_angstrom": [[9.228, 5.328, 0.0], [-9.228, 5.328, 0.0], [0.0, 0.0, 49.057]], "sites_fractional": [["Si", 0.0001, 0.5012, 0.5585], ["Si", 0.1605, 0.8321, 0.559], ["Si", 0.998, 0.0011, 0.5586], ["Si", 0.1672, 0.3342, 0.5587], ["Si", 0.3322, 0.67, 0.5578], ["Si", 0.332, 0.1699, 0.559], ["Si", 0.4987, 0.5021, 0.5578], ["Si", 0.6638, 0.8334, 0.5575], ["Si", 0.4959, 0.0057, 0.5608], ["Si", 0.6657, 0.337, 0.5593], ["Si", 0.8318, 0.6664, 0.5584], ["Si", 0.8351, 0.1661, 0.56], ["C", 0.1655, 0.6681, 0.5456], ["C", 0.329, 0.0009, 0.5467], ["C", 0.1657, 0.1676, 0.5457], ["C", 0.3322, 0.502, 0.5456], ["C", 0.4983, 0.8388, 0.5461], ["C", 0.4989, 0.3351, 0.5456], ["C", 0.6657, 0.6667, 0.5454], ["C", 0.8314, 0.0001, 0.5457], ["C", 0.6672, 0.1689, 0.5476], ["C", 0.8329, 0.5003, 0.5457], ["C", 0.9965, 0.834, 0.5457], ["C", 1.0, 0.334, 0.5465], ["Si", 0.1665, 0.667, 0.5073], ["Si", 0.3325, 0.0001, 0.5079], ["Si", 0.1667, 0.1667, 0.5074], ["Si", 0.3329, 0.5001, 0.5072], ["Si", 0.4996, 0.835, 0.5075], ["Si", 0.4998, 0.3335, 0.5073], ["Si", 0.6667, 0.6665, 0.5071], ["Si", 0.833, 0.0001, 0.5074], ["Si", 0.6668, 0.1669, 0.5082], ["Si", 0.8331, 0.4998, 0.5074], ["Si", 0.9993, 0.8335, 0.5074], ["Si", 0.9998, 0.3333, 0.5077], ["C", 0.1667, 0.5, 0.4946], ["C", 0.3333, 0.8333, 0.4946], ["C", 0.1667, 1.0, 0.4946], ["C", 0.3333, 0.3333, 0.4946], ["C", 0.5, 0.6667, 0.4946], ["C", 0.5, 0.1667, 0.4946], ["C", 0.6667, 0.5, 0.4946], ["C", 0.8333, 0.8333, 0.4946], ["C", 0.6667, 1.0, 0.4946], ["C", 0.8333, 0.3333, 0.4946], ["C", 0.0, 0.6667, 0.4946], ["C", 0.0, 0.1667, 0.4946], ["Si", 0.1667, 0.5, 0.456], ["Si", 0.3333, 0.8333, 0.456], ["Si", 0.1667, 1.0, 0.456], ["Si", 0.3333, 0.3333, 0.456], ["Si", 0.5, 0.6667, 0.456], ["Si", 0.5, 0.1667, 0.456], ["Si", 0.6667, 0.5, 0.456], ["Si", 0.8333, 0.8333, 0.456], ["Si", 0.6667, 1.0, 0.456], ["Si", 0.8333, 0.3333, 0.456], ["Si", 0.0, 0.6667, 0.456], ["Si", 0.0, 0.1667, 0.456], ["C", 0.1667, 0.6667, 0.4431], ["C", 0.3333, 0.0, 0.4431], ["C", 0.1667, 0.1667, 0.4431], ["C", 0.3333, 0.5, 0.4431], ["C", 0.5, 0.8333, 0.4431], ["C", 0.5, 0.3333, 0.4431], ["C", 0.6667, 0.6667, 0.4431], ["C", 0.8333, 0.0, 0.4431], ["C", 0.6667, 0.1667, 0.4431], ["C", 0.8333, 0.5, 0.4431], ["C", 0.0, 0.8333, 0.4431], ["C", 0.0, 0.3333, 0.4431], ["Si", 0.1667, 0.6667, 0.4046], ["Si", 0.3333, 0.0, 0.4046], ["Si", 0.1667, 0.1667, 0.4046], ["Si", 0.3333, 0.5, 0.4046], ["Si", 0.5, 0.8333, 0.4046], ["Si", 0.5, 0.3333, 0.4046], ["Si", 0.6667, 0.6667, 0.4046], ["Si", 0.8333, 0.0, 0.4046], ["Si", 0.6667, 0.1667, 0.4046], ["Si", 0.8333, 0.5, 0.4046], ["Si", 0.0, 0.8333, 0.4046], ["Si", 0.0, 0.3333, 0.4046], ["C", 1.0, 0.5, 0.3919], ["C", 0.1667, 0.8333, 0.3919], ["C", 0.0, 0.0, 0.3919], ["C", 0.1667, 0.3333, 0.3919], ["C", 0.3333, 0.6667, 0.3919], ["C", 0.3333, 0.1667, 0.3919], ["C", 0.5, 0.5, 0.3919], ["C", 0.6667, 0.8333, 0.3919], ["C", 0.5, 1.0, 0.3919], ["C", 0.6667, 0.3333, 0.3919], ["C", 0.8333, 0.6667, 0.3919], ["C", 0.8333, 0.1667, 0.3919], ["Si", 1.0, 0.5, 0.3533], ["Si", 0.1667, 0.8333, 0.3533], ["Si", 0.0, 0.0, 0.3533], ["Si", 0.1667, 0.3333, 0.3533], ["Si", 0.3333, 0.6667, 0.3533], ["Si", 0.3333, 0.1667, 0.3533], ["Si", 0.5, 0.5, 0.3533], ["Si", 0.6667, 0.8333, 0.3533], ["Si", 0.5, 1.0, 0.3533], ["Si", 0.6667, 0.3333, 0.3533], ["Si", 0.8333, 0.6667, 0.3533], ["Si", 0.8333, 0.1667, 0.3533], ["C", 0.1667, 0.6667, 0.3405], ["C", 0.3333, 0.0, 0.3405], ["C", 0.1667, 0.1667, 0.3405], ["C", 0.3333, 0.5, 0.3405], ["C", 0.5, 0.8333, 0.3405], ["C", 0.5, 0.3333, 0.3405], ["C", 0.6667, 0.6667, 0.3405], ["C", 0.8333, 0.0, 0.3405], ["C", 0.6667, 0.1667, 0.3405], ["C", 0.8333, 0.5, 0.3405], ["C", 0.0, 0.8333, 0.3405], ["C", 0.0, 0.3333, 0.3405], ["H", 0.1667, 0.6667, 0.3187], ["H", 0.3333, 0.0, 0.3187], ["H", 0.1667, 0.1667, 0.3187], ["H", 0.3333, 0.5, 0.3187], ["H", 0.5, 0.8333, 0.3187], ["H", 0.5, 0.3333, 0.3187], ["H", 0.6667, 0.6667, 0.3187], ["H", 0.8333, 0.0, 0.3187], ["H", 0.6667, 0.1667, 0.3187], ["H", 0.8333, 0.5, 0.3187], ["H", 0.0, 0.8333, 0.3187], ["H", 0.0, 0.3333, 0.3187], ["Si", 0.0008, 0.5013, 0.9994], ["Si", 0.1689, 0.8398, 0.9995], ["Si", 0.0015, 0.0027, 0.0011], ["Si", 0.1698, 0.3312, 0.0004], ["Si", 0.3359, 0.6679, 0.9998], ["Si", 0.337, 0.1674, 0.0019], ["Si", 0.5065, 0.5054, 0.9996], ["Si", 0.6668, 0.8337, 0.9997], ["Si", 0.4955, 0.9936, 0.9983], ["Si", 0.6666, 0.3359, 0.9984], ["Si", 0.8341, 0.672, 0.0009], ["Si", 0.8374, 0.1701, 0.9997], ["C", 0.1677, 0.6694, 0.0115], ["C", 0.3359, 0.0002, 0.0136], ["C", 0.1687, 0.1664, 0.0139], ["C", 0.3357, 0.5007, 0.012], ["C", 0.5009, 0.8334, 0.0129], ["C", 0.5031, 0.3373, 0.0127], ["C", 0.668, 0.6699, 0.0139], ["C", 0.8335, 0.0019, 0.0125], ["C", 0.6657, 0.1662, 0.0107], ["C", 0.834, 0.5018, 0.012], ["C", 0.0021, 0.8364, 0.0131], ["C", 0.0035, 0.3359, 0.0128], ["Si", 0.1668, 0.6673, 0.0507], ["Si", 0.334, 0.9996, 0.0515], ["Si", 0.1669, 0.1665, 0.0518], ["Si", 0.334, 0.5003, 0.0509], ["Si", 0.5002, 0.8335, 0.0511], ["Si", 0.5011, 0.3345, 0.0512], ["Si", 0.6666, 0.6672, 0.0516], ["Si", 0.8329, 0.0002, 0.0512], ["Si", 0.666, 0.1664, 0.0503], ["Si", 0.8331, 0.4999, 0.0509], ["Si", 0.0006, 0.834, 0.0514], ["Si", 0.0006, 0.3338, 0.0512], ["C", 0.1667, 0.5, 0.064], ["C", 0.3333, 0.8333, 0.064], ["C", 0.1667, 1.0, 0.064], ["C", 0.3333, 0.3333, 0.064], ["C", 0.5, 0.6667, 0.064], ["C", 0.5, 0.1667, 0.064], ["C", 0.6667, 0.5, 0.064], ["C", 0.8333, 0.8333, 0.064], ["C", 0.6667, 1.0, 0.064], ["C", 0.8333, 0.3333, 0.064], ["C", 0.0, 0.6667, 0.064], ["C", 0.0, 0.1667, 0.064], ["Si", 0.1667, 0.5, 0.1027], ["Si", 0.3333, 0.8333, 0.1027], ["Si", 0.1667, 1.0, 0.1027], ["Si", 0.3333, 0.3333, 0.1027], ["Si", 0.5, 0.6667, 0.1027], ["Si", 0.5, 0.1667, 0.1027], ["Si", 0.6667, 0.5, 0.1027], ["Si", 0.8333, 0.8333, 0.1027], ["Si", 0.6667, 1.0, 0.1027], ["Si", 0.8333, 0.3333, 0.1027], ["Si", 0.0, 0.6667, 0.1027], ["Si", 0.0, 0.1667, 0.1027], ["C", 0.1667, 0.6667, 0.1155], ["C", 0.3333, 0.0, 0.1155], ["C", 0.1667, 0.1667, 0.1155], ["C", 0.3333, 0.5, 0.1155], ["C", 0.5, 0.8333, 0.1155], ["C", 0.5, 0.3333, 0.1155], ["C", 0.6667, 0.6667, 0.1155], ["C", 0.8333, 0.0, 0.1155], ["C", 0.6667, 0.1667, 0.1155], ["C", 0.8333, 0.5, 0.1155], ["C", 0.0, 0.8333, 0.1155], ["C", 0.0, 0.3333, 0.1155], ["Si", 0.1667, 0.6667, 0.154], ["Si", 0.3333, 0.0, 0.154], ["Si", 0.1667, 0.1667, 0.154], ["Si", 0.3333, 0.5, 0.154], ["Si", 0.5, 0.8333, 0.154], ["Si", 0.5, 0.3333, 0.154], ["Si", 0.6667, 0.6667, 0.154], ["Si", 0.8333, 0.0, 0.154], ["Si", 0.6667, 0.1667, 0.154], ["Si", 0.8333, 0.5, 0.154], ["Si", 0.0, 0.8333, 0.154], ["Si", 0.0, 0.3333, 0.154], ["C", 1.0, 0.5, 0.1667], ["C", 0.1667, 0.8333, 0.1667], ["C", 0.0, 0.0, 0.1667], ["C", 0.1667, 0.3333, 0.1667], ["C", 0.3333, 0.6667, 0.1667], ["C", 0.3333, 0.1667, 0.1667], ["C", 0.5, 0.5, 0.1667], ["C", 0.6667, 0.8333, 0.1667], ["C", 0.5, 1.0, 0.1667], ["C", 0.6667, 0.3333, 0.1667], ["C", 0.8333, 0.6667, 0.1667], ["C", 0.8333, 0.1667, 0.1667], ["Si", 1.0, 0.5, 0.2053], ["Si", 0.1667, 0.8333, 0.2053], ["Si", 0.0, 0.0, 0.2053], ["Si", 0.1667, 0.3333, 0.2053], ["Si", 0.3333, 0.6667, 0.2053], ["Si", 0.3333, 0.1667, 0.2053], ["Si", 0.5, 0.5, 0.2053], ["Si", 0.6667, 0.8333, 0.2053], ["Si", 0.5, 1.0, 0.2053], ["Si", 0.6667, 0.3333, 0.2053], ["Si", 0.8333, 0.6667, 0.2053], ["Si", 0.8333, 0.1667, 0.2053], ["C", 0.1667, 0.6667, 0.2182], ["C", 0.3333, 0.0, 0.2182], ["C", 0.1667, 0.1667, 0.2182], ["C", 0.3333, 0.5, 0.2182], ["C", 0.5, 0.8333, 0.2182], ["C", 0.5, 0.3333, 0.2182], ["C", 0.6667, 0.6667, 0.2182], ["C", 0.8333, 0.0, 0.2182], ["C", 0.6667, 0.1667, 0.2182], ["C", 0.8333, 0.5, 0.2182], ["C", 0.0, 0.8333, 0.2182], ["C", 0.0, 0.3333, 0.2182], ["H", 0.1667, 0.6667, 0.24], ["H", 0.3333, 0.0, 0.24], ["H", 0.1667, 0.1667, 0.24], ["H", 0.3333, 0.5, 0.24], ["H", 0.5, 0.8333, 0.24], ["H", 0.5, 0.3333, 0.24], ["H", 0.6667, 0.6667, 0.24], ["H", 0.8333, 0.0, 0.24], ["H", 0.6667, 0.1667, 0.24], ["H", 0.8333, 0.5, 0.24], ["H", 0.0, 0.8333, 0.24], ["H", 0.0, 0.3333, 0.24], ["O", 0.1883, 0.0876, 0.9245], ["O", 0.0897, 0.3616, 0.923], ["O", 0.3887, 0.9049, 0.868], ["Nb", 0.5031, 0.0741, 0.8893], ["Ti", 0.1787, 0.7126, 0.6766], ["Ti", 0.4725, 0.1525, 0.6197], ["O", 0.9143, 0.0937, 0.9173], ["O", 0.3522, 0.863, 0.692], ["Nb", 0.8165, 0.3352, 0.8731], ["Nb", 0.5405, 0.9588, 0.7069], ["Ti", 0.681, 0.5018, 0.6177], ["O", 0.1185, 0.9979, 0.6944], ["O", 0.5694, 0.7302, 0.9203], ["O", 0.7893, 0.7964, 0.6926], ["O", 0.1384, 0.7094, 0.6413], ["O", 0.8152, 0.6782, 0.8592], ["O", 0.4662, 0.3799, 0.9145], ["O", 0.3442, 0.6746, 0.5913], ["O", 0.8569, 0.965, 0.6418], ["Ti", 0.7727, 0.6, 0.7614], ["Ti", 0.723, 0.5328, 0.8337], ["O", 0.5716, 0.8313, 0.7272], ["O", 0.5487, 0.8286, 0.6402], ["Nb", 0.5644, 0.6416, 0.7179], ["Nb", 0.7427, 0.9221, 0.9037], ["Nb", 0.9718, 0.1261, 0.6201], ["O", 0.8557, 0.1606, 0.593], ["O", 0.6585, 0.8245, 0.9663], ["O", 0.2702, 0.3121, 0.6802], ["O", 0.8589, 0.1867, 0.9662], ["O", 0.0887, 0.8056, 0.8912], ["O", 0.9841, 0.3241, 0.873], ["Ti", 0.2376, 0.761, 0.8862], ["Ti", 0.9291, 0.3391, 0.9421], ["Nb", 0.0787, 0.1578, 0.9398], ["O", 0.1765, 0.328, 0.5922], ["O", 0.6359, 0.1851, 0.6391], ["O", 0.3399, 0.0731, 0.6469], ["Ti", 0.0071, 0.6522, 0.6132], ["Nb", 0.4276, 0.3304, 0.8782], ["O", 0.3449, 0.6726, 0.9664], ["O", 0.8274, 0.6914, 0.9682], ["O", 0.1752, 0.8654, 0.9665], ["O", 0.1316, 0.8102, 0.5917], ["O", 0.4329, 0.2057, 0.6991], ["O", 0.3592, 0.1341, 0.8745], ["O", 0.3736, 0.5185, 0.7183], ["O", 0.914, 0.5275, 0.8896], ["O", 0.629, 0.6342, 0.7543], ["Ti", 0.3263, 0.4997, 0.6781], ["O", 0.9925, 0.49, 0.966], ["O", 0.7093, 0.4159, 0.7476], ["O", 0.5825, 0.1194, 0.7267], ["O", 0.4676, 0.9629, 0.9653], ["O", 0.3553, 0.5068, 0.637], ["O", 0.4829, 0.1474, 0.9253], ["Ti", 0.6999, 0.8093, 0.6591], ["O", 0.6164, 0.3124, 0.8863], ["O", 0.1889, 0.5494, 0.6813], ["O", 0.935, 0.2497, 0.6451], ["O", 0.343, 0.1611, 0.969], ["O", 0.7927, 0.4096, 0.8397], ["O", 0.533, 0.5264, 0.9663], ["O", 0.3287, 0.887, 0.9192], ["Nb", 0.4392, 0.7938, 0.936], ["O", 0.8312, 0.6516, 0.5919], ["O", 0.6455, 0.8141, 0.5904], ["O", 0.1708, 0.3093, 0.9675], ["Ti", 0.6807, 0.6692, 0.9457], ["O", 0.6201, 0.4996, 0.7051], ["O", 0.0034, 0.0182, 0.9676], ["O", 0.4963, 0.3487, 0.6323], ["O", 0.3426, 0.1889, 0.5926], ["O", 0.6597, 0.6646, 0.6349], ["Ti", 0.7709, 0.2123, 0.6622], ["O", 0.1658, 0.1887, 0.6353], ["O", 0.839, 0.8131, 0.9165], ["O", 0.7511, 0.9081, 0.8693], ["O", 0.7628, 0.3337, 0.6893], ["O", 0.656, 0.3481, 0.5926], ["O", 0.4825, 0.0252, 0.5937], ["O", 0.6766, 0.1301, 0.8698], ["Ti", 0.32, 0.3326, 0.6171], ["O", 0.519, 0.6717, 0.6797], ["O", 0.4957, 0.5083, 0.5918], ["O", 0.997, 0.0123, 0.5916], ["Nb", 0.8888, 0.6895, 0.8939], ["O", 0.5383, 0.442, 0.8467], ["O", 0.6917, 0.0311, 0.6809], ["Ti", 0.9645, 0.8224, 0.7063], ["Nb", 0.6246, 0.3284, 0.7129], ["O", 0.2937, 0.649, 0.9107], ["O", 0.2751, 0.3779, 0.8761], ["Ti", 0.2999, 0.0179, 0.944], ["O", 0.6647, 0.3427, 0.965], ["O", 0.7702, 0.5947, 0.7989], ["O", 0.786, 0.3072, 0.9188], ["O", 0.7355, 0.5538, 0.9217], ["O", 0.0052, 0.5124, 0.592], ["O", 0.9189, 0.7514, 0.7414], ["O", 0.1789, 0.5997, 0.8658], ["Nb", 0.4922, 0.6872, 0.6147], ["Ti", 0.6233, 0.3487, 0.9282], ["O", 0.5902, 0.9707, 0.9134], ["Ti", 0.2762, 0.143, 0.6763], ["Ti", 0.1679, 0.4544, 0.8877], ["O", 0.8344, 0.5353, 0.636], ["O", 0.0211, 0.7014, 0.6932]]}, "structure_after_r2scan": {"lattice_angstrom": [[9.228, 5.328, 0.0], [-9.228, 5.328, 0.0], [0.0, 0.0, 49.057]], "sites_fractional": [["Si", 0.0002, 0.4993, 0.5582], ["Si", 0.1606, 0.8301, 0.5589], ["Si", 0.9978, 0.9986, 0.5581], ["Si", 0.1676, 0.3326, 0.5584], ["Si", 0.3323, 0.6677, 0.5577], ["Si", 0.3317, 0.1676, 0.5586], ["Si", 0.4987, 0.5001, 0.5576], ["Si", 0.6637, 0.8314, 0.5576], ["Si", 0.4963, 0.0035, 0.5603], ["Si", 0.6654, 0.3339, 0.559], ["Si", 0.8321, 0.6641, 0.5582], ["Si", 0.8351, 0.1642, 0.5598], ["C", 0.1659, 0.6665, 0.5457], ["C", 0.329, 0.9989, 0.5467], ["C", 0.1655, 0.1657, 0.5456], ["C", 0.3324, 0.5005, 0.5455], ["C", 0.4984, 0.8368, 0.5462], ["C", 0.4989, 0.3332, 0.5456], ["C", 0.6662, 0.6654, 0.5455], ["C", 0.8309, 0.998, 0.5457], ["C", 0.6674, 0.1668, 0.5474], ["C", 0.8327, 0.4982, 0.5457], ["C", 0.9968, 0.8321, 0.5457], ["C", 0.0, 0.3323, 0.5465], ["Si", 0.1666, 0.6667, 0.5073], ["Si", 0.3323, 0.9995, 0.5078], ["Si", 0.1666, 0.1664, 0.5073], ["Si", 0.3329, 0.4998, 0.5072], ["Si", 0.4996, 0.8346, 0.5075], ["Si", 0.4998, 0.3333, 0.5073], ["Si", 0.6669, 0.6663, 0.5071], ["Si", 0.8327, 0.9996, 0.5073], ["Si", 0.667, 0.1665, 0.5081], ["Si", 0.833, 0.4993, 0.5073], ["Si", 0.9993, 0.8331, 0.5073], ["Si", 0.9999, 0.333, 0.5076], ["C", 0.1667, 0.5, 0.4946], ["C", 0.3333, 0.8333, 0.4946], ["C", 0.1667, 1.0, 0.4946], ["C", 0.3333, 0.3333, 0.4946], ["C", 0.5, 0.6667, 0.4946], ["C", 0.5, 0.1667, 0.4946], ["C", 0.6667, 0.5, 0.4946], ["C", 0.8333, 0.8333, 0.4946], ["C", 0.6667, 1.0, 0.4946], ["C", 0.8333, 0.3333, 0.4946], ["C", 0.0, 0.6667, 0.4946], ["C", 0.0, 0.1667, 0.4946], ["Si", 0.1667, 0.5, 0.456], ["Si", 0.3333, 0.8333, 0.456], ["Si", 0.1667, 1.0, 0.456], ["Si", 0.3333, 0.3333, 0.456], ["Si", 0.5, 0.6667, 0.456], ["Si", 0.5, 0.1667, 0.456], ["Si", 0.6667, 0.5, 0.456], ["Si", 0.8333, 0.8333, 0.456], ["Si", 0.6667, 1.0, 0.456], ["Si", 0.8333, 0.3333, 0.456], ["Si", 0.0, 0.6667, 0.456], ["Si", 0.0, 0.1667, 0.456], ["C", 0.1667, 0.6667, 0.4431], ["C", 0.3333, 0.0, 0.4431], ["C", 0.1667, 0.1667, 0.4431], ["C", 0.3333, 0.5, 0.4431], ["C", 0.5, 0.8333, 0.4431], ["C", 0.5, 0.3333, 0.4431], ["C", 0.6667, 0.6667, 0.4431], ["C", 0.8333, 0.0, 0.4431], ["C", 0.6667, 0.1667, 0.4431], ["C", 0.8333, 0.5, 0.4431], ["C", 0.0, 0.8333, 0.4431], ["C", 0.0, 0.3333, 0.4431], ["Si", 0.1667, 0.6667, 0.4046], ["Si", 0.3333, 0.0, 0.4046], ["Si", 0.1667, 0.1667, 0.4046], ["Si", 0.3333, 0.5, 0.4046], ["Si", 0.5, 0.8333, 0.4046], ["Si", 0.5, 0.3333, 0.4046], ["Si", 0.6667, 0.6667, 0.4046], ["Si", 0.8333, 0.0, 0.4046], ["Si", 0.6667, 0.1667, 0.4046], ["Si", 0.8333, 0.5, 0.4046], ["Si", 0.0, 0.8333, 0.4046], ["Si", 0.0, 0.3333, 0.4046], ["C", 1.0, 0.5, 0.3919], ["C", 0.1667, 0.8333, 0.3919], ["C", 0.0, 0.0, 0.3919], ["C", 0.1667, 0.3333, 0.3919], ["C", 0.3333, 0.6667, 0.3919], ["C", 0.3333, 0.1667, 0.3919], ["C", 0.5, 0.5, 0.3919], ["C", 0.6667, 0.8333, 0.3919], ["C", 0.5, 1.0, 0.3919], ["C", 0.6667, 0.3333, 0.3919], ["C", 0.8333, 0.6667, 0.3919], ["C", 0.8333, 0.1667, 0.3919], ["Si", 1.0, 0.5, 0.3533], ["Si", 0.1667, 0.8333, 0.3533], ["Si", 0.0, 0.0, 0.3533], ["Si", 0.1667, 0.3333, 0.3533], ["Si", 0.3333, 0.6667, 0.3533], ["Si", 0.3333, 0.1667, 0.3533], ["Si", 0.5, 0.5, 0.3533], ["Si", 0.6667, 0.8333, 0.3533], ["Si", 0.5, 1.0, 0.3533], ["Si", 0.6667, 0.3333, 0.3533], ["Si", 0.8333, 0.6667, 0.3533], ["Si", 0.8333, 0.1667, 0.3533], ["C", 0.1667, 0.6667, 0.3405], ["C", 0.3333, 0.0, 0.3405], ["C", 0.1667, 0.1667, 0.3405], ["C", 0.3333, 0.5, 0.3405], ["C", 0.5, 0.8333, 0.3405], ["C", 0.5, 0.3333, 0.3405], ["C", 0.6667, 0.6667, 0.3405], ["C", 0.8333, 0.0, 0.3405], ["C", 0.6667, 0.1667, 0.3405], ["C", 0.8333, 0.5, 0.3405], ["C", 0.0, 0.8333, 0.3405], ["C", 0.0, 0.3333, 0.3405], ["H", 0.1667, 0.6667, 0.3187], ["H", 0.3333, 0.0, 0.3187], ["H", 0.1667, 0.1667, 0.3187], ["H", 0.3333, 0.5, 0.3187], ["H", 0.5, 0.8333, 0.3187], ["H", 0.5, 0.3333, 0.3187], ["H", 0.6667, 0.6667, 0.3187], ["H", 0.8333, 0.0, 0.3187], ["H", 0.6667, 0.1667, 0.3187], ["H", 0.8333, 0.5, 0.3187], ["H", 0.0, 0.8333, 0.3187], ["H", 0.0, 0.3333, 0.3187], ["Si", 0.0003, 0.5004, 0.9998], ["Si", 0.1678, 0.8377, 0.9998], ["Si", 0.0005, 0.0006, 0.0011], ["Si", 0.169, 0.3294, 0.0004], ["Si", 0.3346, 0.6661, 0.0002], ["Si", 0.3365, 0.1661, 0.0019], ["Si", 0.505, 0.5029, 0.9998], ["Si", 0.6651, 0.832, 0.9996], ["Si", 0.4948, 0.9923, 0.9986], ["Si", 0.6663, 0.3344, 0.9988], ["Si", 0.8332, 0.6705, 0.0009], ["Si", 0.8371, 0.1689, 0.9997], ["C", 0.1672, 0.6681, 0.0117], ["C", 0.335, 0.999, 0.0137], ["C", 0.1681, 0.1649, 0.0138], ["C", 0.3347, 0.499, 0.0119], ["C", 0.5001, 0.832, 0.0129], ["C", 0.5023, 0.3355, 0.0127], ["C", 0.667, 0.6683, 0.0138], ["C", 0.8326, 0.0002, 0.0123], ["C", 0.6656, 0.1648, 0.0106], ["C", 0.8336, 0.5009, 0.0121], ["C", 0.0011, 0.8346, 0.0131], ["C", 0.0029, 0.3347, 0.0128], ["Si", 0.1667, 0.6671, 0.0509], ["Si", 0.3337, 0.9994, 0.0515], ["Si", 0.1667, 0.1661, 0.0518], ["Si", 0.3338, 0.4998, 0.051], ["Si", 0.5001, 0.8332, 0.0512], ["Si", 0.5009, 0.3342, 0.0512], ["Si", 0.6663, 0.6669, 0.0516], ["Si", 0.8327, 0.9998, 0.0511], ["Si", 0.666, 0.1659, 0.0504], ["Si", 0.833, 0.4999, 0.0509], ["Si", 0.0004, 0.8337, 0.0515], ["Si", 0.0005, 0.3336, 0.0512], ["C", 0.1667, 0.5, 0.064], ["C", 0.3333, 0.8333, 0.064], ["C", 0.1667, 1.0, 0.064], ["C", 0.3333, 0.3333, 0.064], ["C", 0.5, 0.6667, 0.064], ["C", 0.5, 0.1667, 0.064], ["C", 0.6667, 0.5, 0.064], ["C", 0.8333, 0.8333, 0.064], ["C", 0.6667, 1.0, 0.064], ["C", 0.8333, 0.3333, 0.064], ["C", 0.0, 0.6667, 0.064], ["C", 0.0, 0.1667, 0.064], ["Si", 0.1667, 0.5, 0.1027], ["Si", 0.3333, 0.8333, 0.1027], ["Si", 0.1667, 1.0, 0.1027], ["Si", 0.3333, 0.3333, 0.1027], ["Si", 0.5, 0.6667, 0.1027], ["Si", 0.5, 0.1667, 0.1027], ["Si", 0.6667, 0.5, 0.1027], ["Si", 0.8333, 0.8333, 0.1027], ["Si", 0.6667, 1.0, 0.1027], ["Si", 0.8333, 0.3333, 0.1027], ["Si", 0.0, 0.6667, 0.1027], ["Si", 0.0, 0.1667, 0.1027], ["C", 0.1667, 0.6667, 0.1155], ["C", 0.3333, 0.0, 0.1155], ["C", 0.1667, 0.1667, 0.1155], ["C", 0.3333, 0.5, 0.1155], ["C", 0.5, 0.8333, 0.1155], ["C", 0.5, 0.3333, 0.1155], ["C", 0.6667, 0.6667, 0.1155], ["C", 0.8333, 0.0, 0.1155], ["C", 0.6667, 0.1667, 0.1155], ["C", 0.8333, 0.5, 0.1155], ["C", 0.0, 0.8333, 0.1155], ["C", 0.0, 0.3333, 0.1155], ["Si", 0.1667, 0.6667, 0.154], ["Si", 0.3333, 0.0, 0.154], ["Si", 0.1667, 0.1667, 0.154], ["Si", 0.3333, 0.5, 0.154], ["Si", 0.5, 0.8333, 0.154], ["Si", 0.5, 0.3333, 0.154], ["Si", 0.6667, 0.6667, 0.154], ["Si", 0.8333, 0.0, 0.154], ["Si", 0.6667, 0.1667, 0.154], ["Si", 0.8333, 0.5, 0.154], ["Si", 0.0, 0.8333, 0.154], ["Si", 0.0, 0.3333, 0.154], ["C", 1.0, 0.5, 0.1667], ["C", 0.1667, 0.8333, 0.1667], ["C", 0.0, 0.0, 0.1667], ["C", 0.1667, 0.3333, 0.1667], ["C", 0.3333, 0.6667, 0.1667], ["C", 0.3333, 0.1667, 0.1667], ["C", 0.5, 0.5, 0.1667], ["C", 0.6667, 0.8333, 0.1667], ["C", 0.5, 1.0, 0.1667], ["C", 0.6667, 0.3333, 0.1667], ["C", 0.8333, 0.6667, 0.1667], ["C", 0.8333, 0.1667, 0.1667], ["Si", 1.0, 0.5, 0.2053], ["Si", 0.1667, 0.8333, 0.2053], ["Si", 0.0, 0.0, 0.2053], ["Si", 0.1667, 0.3333, 0.2053], ["Si", 0.3333, 0.6667, 0.2053], ["Si", 0.3333, 0.1667, 0.2053], ["Si", 0.5, 0.5, 0.2053], ["Si", 0.6667, 0.8333, 0.2053], ["Si", 0.5, 1.0, 0.2053], ["Si", 0.6667, 0.3333, 0.2053], ["Si", 0.8333, 0.6667, 0.2053], ["Si", 0.8333, 0.1667, 0.2053], ["C", 0.1667, 0.6667, 0.2182], ["C", 0.3333, 0.0, 0.2182], ["C", 0.1667, 0.1667, 0.2182], ["C", 0.3333, 0.5, 0.2182], ["C", 0.5, 0.8333, 0.2182], ["C", 0.5, 0.3333, 0.2182], ["C", 0.6667, 0.6667, 0.2182], ["C", 0.8333, 0.0, 0.2182], ["C", 0.6667, 0.1667, 0.2182], ["C", 0.8333, 0.5, 0.2182], ["C", 0.0, 0.8333, 0.2182], ["C", 0.0, 0.3333, 0.2182], ["H", 0.1667, 0.6667, 0.24], ["H", 0.3333, 0.0, 0.24], ["H", 0.1667, 0.1667, 0.24], ["H", 0.3333, 0.5, 0.24], ["H", 0.5, 0.8333, 0.24], ["H", 0.5, 0.3333, 0.24], ["H", 0.6667, 0.6667, 0.24], ["H", 0.8333, 0.0, 0.24], ["H", 0.6667, 0.1667, 0.24], ["H", 0.8333, 0.5, 0.24], ["H", 0.0, 0.8333, 0.24], ["H", 0.0, 0.3333, 0.24], ["O", 0.1903, 0.0818, 0.9248], ["O", 0.0902, 0.3582, 0.9231], ["O", 0.3955, 0.9005, 0.8686], ["Nb", 0.5066, 0.0695, 0.8904], ["Ti", 0.1796, 0.6975, 0.6764], ["Ti", 0.4779, 0.151, 0.6189], ["O", 0.9194, 0.0882, 0.9168], ["O", 0.3531, 0.8504, 0.692], ["Nb", 0.8243, 0.3313, 0.8747], ["Nb", 0.5394, 0.9431, 0.7077], ["Ti", 0.6828, 0.4961, 0.6173], ["O", 0.1228, 0.9775, 0.6952], ["O", 0.568, 0.7243, 0.9203], ["O", 0.798, 0.7826, 0.6911], ["O", 0.1404, 0.7023, 0.6415], ["O", 0.8176, 0.6681, 0.8597], ["O", 0.4672, 0.3705, 0.9148], ["O", 0.3445, 0.6701, 0.5914], ["O", 0.8491, 0.9527, 0.6409], ["Ti", 0.7744, 0.5836, 0.7618], ["Ti", 0.7277, 0.5222, 0.834], ["O", 0.5674, 0.8088, 0.7267], ["O", 0.5424, 0.8087, 0.6421], ["Nb", 0.5534, 0.6168, 0.7194], ["Nb", 0.7441, 0.9188, 0.9037], ["Nb", 0.9655, 0.1148, 0.6195], ["O", 0.8536, 0.1558, 0.5929], ["O", 0.6527, 0.8205, 0.966], ["O", 0.2805, 0.2958, 0.6789], ["O", 0.8602, 0.1849, 0.9661], ["O", 0.0905, 0.8011, 0.8916], ["O", 0.9916, 0.3226, 0.8729], ["Ti", 0.241, 0.7579, 0.8865], ["Ti", 0.9336, 0.3401, 0.943], ["Nb", 0.081, 0.1527, 0.9401], ["O", 0.1787, 0.3266, 0.5918], ["O", 0.6361, 0.1789, 0.6395], ["O", 0.3412, 0.069, 0.6462], ["Ti", 0.009, 0.6488, 0.6128], ["Nb", 0.4313, 0.3235, 0.8783], ["O", 0.3426, 0.6688, 0.9666], ["O", 0.8261, 0.69, 0.9681], ["O", 0.1738, 0.8612, 0.9666], ["O", 0.1328, 0.8071, 0.5917], ["O", 0.44, 0.1849, 0.6995], ["O", 0.3606, 0.127, 0.8755], ["O", 0.3647, 0.4957, 0.7191], ["O", 0.9199, 0.5234, 0.8913], ["O", 0.6224, 0.6068, 0.755], ["Ti", 0.3284, 0.4823, 0.6767], ["O", 0.9943, 0.4916, 0.9661], ["O", 0.7167, 0.4, 0.7486], ["O", 0.5855, 0.1023, 0.7282], ["O", 0.4648, 0.9604, 0.9655], ["O", 0.3546, 0.497, 0.6367], ["O", 0.4865, 0.1425, 0.9259], ["Ti", 0.7002, 0.7946, 0.6592], ["O", 0.6178, 0.3054, 0.8865], ["O", 0.193, 0.5356, 0.6803], ["O", 0.9304, 0.2376, 0.6457], ["O", 0.3447, 0.1596, 0.9689], ["O", 0.7979, 0.4013, 0.8409], ["O", 0.5301, 0.5215, 0.9663], ["O", 0.3327, 0.8843, 0.9194], ["Nb", 0.4423, 0.7909, 0.9369], ["O", 0.8317, 0.6468, 0.5918], ["O", 0.6447, 0.8116, 0.5907], ["O", 0.1687, 0.3063, 0.9674], ["Ti", 0.6775, 0.663, 0.9459], ["O", 0.617, 0.4779, 0.7064], ["O", 0.0027, 0.0125, 0.9675], ["O", 0.498, 0.3434, 0.6315], ["O", 0.3413, 0.1837, 0.5923], ["O", 0.6614, 0.6556, 0.6342], ["Ti", 0.7684, 0.1987, 0.6628], ["O", 0.1576, 0.1802, 0.6342], ["O", 0.8372, 0.8065, 0.9162], ["O", 0.7461, 0.8974, 0.8695], ["O", 0.7687, 0.3222, 0.6903], ["O", 0.655, 0.3397, 0.5924], ["O", 0.4843, 0.0227, 0.5934], ["O", 0.6859, 0.1251, 0.8726], ["Ti", 0.3155, 0.322, 0.6166], ["O", 0.5212, 0.643, 0.6802], ["O", 0.4967, 0.5053, 0.5916], ["O", 0.9954, 0.0056, 0.5913], ["Nb", 0.8911, 0.6849, 0.8946], ["O", 0.5422, 0.4287, 0.8461], ["O", 0.6867, 0.0156, 0.6811], ["Ti", 0.9663, 0.8031, 0.7063], ["Nb", 0.6303, 0.3128, 0.7142], ["O", 0.2944, 0.6451, 0.9113], ["O", 0.2849, 0.3804, 0.8767], ["Ti", 0.3021, 0.013, 0.9449], ["O", 0.6653, 0.3413, 0.9653], ["O", 0.7774, 0.5824, 0.7991], ["O", 0.7871, 0.3029, 0.9196], ["O", 0.7343, 0.5485, 0.9217], ["O", 0.0056, 0.5092, 0.5919], ["O", 0.9172, 0.7342, 0.7415], ["O", 0.1841, 0.597, 0.8661], ["Nb", 0.4921, 0.6793, 0.6142], ["Ti", 0.6267, 0.3445, 0.9287], ["O", 0.5938, 0.9672, 0.9151], ["Ti", 0.2834, 0.1245, 0.6775], ["Ti", 0.1759, 0.4545, 0.8885], ["O", 0.8363, 0.5292, 0.6356], ["O", 0.0202, 0.6791, 0.6934]]}, "definitions": "The barrier for holes is the channel's valence edge less the insulator's, and that for electrons is the insulator's conduction edge less the channel's. By our own rule, the glass's valence edge passes over one filled level for every 20 anions, which in oxides usually puts it 0.2 to 0.7 eV under the highest, and with nitrogen can put it further. Its conduction edge passes over up to as many empty levels that are spread over fewer than ten atoms.", "run_times": ["r²SCAN and HSE06 on the channel's crystal (8 atoms): 8 s on 16 vCPUs (Intel Xeon).", "melt, quench and vibrations of the glass with PET-MAD, 6 runs (96 atoms): 1,550 to 1,651 s each on 4 vCPUs (AMD EPYC).", "r²SCAN relaxation of the glass in the DFT code, 6 runs (96 atoms): 234 to 542 s each on 16 vCPUs (AMD EPYC).", "levels of the glass in the DFT code, once with HSE06 and twice with dielectric-dependent PBE0, 6 runs (96 atoms): 279 to 1,022 s each on 16 vCPUs (AMD EPYC, Intel Xeon).", "melt and quench of the insulator on the channel with PET-MAD, 10 runs (276 atoms): 1,375 to 1,771 s each on 16 vCPUs (AMD EPYC).", "r²SCAN relaxation of the stack in the DFT code, 10 runs (372 atoms): 291 to 764 s each on 16 vCPUs (Intel Xeon)."]}